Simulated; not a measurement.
{"formula": "La2RuAl3", "space_group": "P6_3/mmc", "property": "Bader charges", "method": {"name": "r²SCAN, with Bader's analysis of the density", "program": "our DFT code", "known_error": "In our tests on over 100 crystals, our DFT code's and VASP's mean charges of an element differed by 0.01 e in the median, and by about 0.3 e at most, in perchlorates, where our DFT code's match a calculation with all the electrons."}, "notes": ["A Bader charge is not an oxidation state: in a salt it's usually smaller, and in an alloy it also counts how the atoms share the space.", "Our own script averages the atoms' charges, and gives any maximum of the density on a bond between two like atoms of a non-metal or metalloid to those atoms.", "Electrons between the atoms, as in an electride, count as an atom's unless the density has a maximum there."], "structure": {"cell": {"a": 5.721, "c": 8.956}, "sites": [["La", "4f", "1/3", "2/3", 0.0485], ["Ru", "2a", 0, 0, 0], ["Al", "6h", 0.8441, 0.6882, 0.25]], "relaxed_in": "r²SCAN", "starting_structure": "a calculated one from the Alexandria database"}, "values": {"mean_charges_e": {"La": 1.18, "Ru": -2.46, "Al": 0.03}, "mean_basin_volumes_Å3": {"La": 22.4, "Ru": 28.7, "Al": 17.8}}, "ground_state": {"method": "r²SCAN", "program": "our DFT code", "energy_above_hull_meV_per_atom": 0, "magnetic_order": "none"}, "run_times": {"this_property": ["Our DFT code, r²SCAN single point with Bader charges (12 atoms, 486 k-points): 32 s on 4 vCPUs (AMD EPYC)."]}}